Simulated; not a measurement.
{"formula": "Nb2V3Mo3", "space_group": "Immm", "property": "plasma frequency and Fermi velocity", "method": {"name": "r²SCAN", "program": "The DFT code and BoltzTraP2 26.3.1", "known_error": "In our tests on 28 metals, its plasma frequencies missed the measured ones by 13% in the median and were mostly too high, most of all in the magnets Fe and FeSn, at 1.7 and 2.6 times the measured."}, "notes": ["BoltzTraP2 interpolated the bands from 5741 irreducible k-points. The sums over the Fermi surface are at 300 K, without spin–orbit coupling. The plasma frequency is Drude's, unscreened. All electrons are taken to have one mean free path λ, which isn't calculated. Correlations that make electrons heavier are left out."], "values": {"plasma_frequency_eV": 6.37, "rms_fermi_velocity_1e5_m_per_s": 5.21, "resistivity_times_mean_free_path_1e-16_ohm_m2": 6.83, "lowest_plasma_frequency_eV": 5.14, "highest_plasma_frequency_eV": 7.32, "resistivity_times_mean_free_path_along_best_axis_1e-16_ohm_m2": 5.41, "resistivity_times_mean_free_path_along_worst_axis_1e-16_ohm_m2": 9.99}, "structure": {"cell": {"a": 3.123, "b": 4.487, "c": 17.385}, "sites": [["Nb", "4i", 0, 0, 0.2487], ["V", "2a", 0, 0, 0], ["V", "4j", 0.5, 0, 0.3821], ["Mo", "2c", 0.5, 0.5, 0], ["Mo", "4j", 0.5, 0, 0.1189]], "relaxed_in": "r²SCAN", "starting_structure": "a calculated one from the Alexandria database"}, "ground_state": {"method": "r²SCAN", "program": "dft", "energy_above_hull_meV_per_atom": 54, "magnetic_order": "none"}, "notes_on_the_results": {"notes": ["The plasma frequency is 7.32 eV along a, 6.46 along b and 5.14 along c, with a root mean square of 6.37. On their own k-mesh, these sums have 0.87 states per eV and atom at the Fermi level.", "The resistivity times λ is 5.41 × 10⁻¹⁶ Ω m² along a, 6.49 along b and 9.99 along c, with a harmonic mean of 6.83."]}, "run_times": {"this_property": ["r²SCAN single point with band energies (8 atoms, 400 k-points, bands at 120 k-points): 18 s on 4 vCPUs (AMD EPYC).", "r²SCAN single point with band energies, 12 runs (8 atoms, 400 k-points): from 9 s (bands at 278 k-points) to 22 s (bands at 1,435 k-points) on 16 vCPUs (AMD EPYC), summing to 3.2 min.", "BoltzTraP2, band interpolation and Boltzmann transport, 4 runs (8 atoms, 11 bands): from 6 s (120 irreducible k-points) to 26 s (1,972 irreducible k-points) on 4 vCPUs (AMD EPYC), summing to 51 s.", "BoltzTraP2, band interpolation and Boltzmann transport (8 atoms, 11 bands, 5,741 irreducible k-points): 1.8 min on 32 vCPUs (AMD EPYC).", "Together these used 1.9 vCPU-hours."]}}